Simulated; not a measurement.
{"formula": "Rb2Mg5As4", "space_group": "Cmcm", "property": "point defect", "of": {"defect": "interstitial As"}, "method": {"name": "HSE06 supercell at one k-point, with the atoms held where r²SCAN+rVV10 left them after a search in PBEsol, and corrected for its size", "program": "VASP 6.6.1, with our DFT code for the band gap and the permittivities, and pydefect 0.10.1 for the correction", "known_error": "This sort of defect wasn't checked systematically, but donors' levels deeper than 0.1 eV were 0.3 eV from measured ones on average, and anion vacancies' 0.5 eV; it binds localised holes less deeply than our study in r²SCAN, by up to 2 eV in the widest gaps."}, "notes": ["Charges from +3 to −3 were calculated, in a supercell of 66 atoms whose images lie 12.2 Å apart. There, at one mean-value k-point, away from Γ, VASP relaxed 24 defect structures with PBEsol, and then, with r²SCAN+rVV10, the best at each charge that the defect held. A relaxation stops, often at its first step in the second functional, once it is predicted to gain under 4 meV more in the first or 8 meV in the second, and that gain is counted. One that runs out of steps may have up to 50 meV left. The size correction (after Kumagai and Oba) uses a static permittivity of 11.1 to 12.8 by axis.", "Each charge's spin was chosen at a k-point that splits degenerate levels, and in PBEsol unless another came close there, so a higher one may be the true one. Only its likeliest places were calculated, so a lower one may have been missed. Only the nearest neighbours are listed, so longer bonds may be left out.", "The remaining notes are on the crystal's structure and ground state.", "The gap in r²SCAN+rVV10 is typically 20 to 30% too narrow, by our tests."], "values": {"host_band_gap_eV": 2.1, "stable_charges": [1, 0, -1], "transition_levels": [{"charges": "+1/0", "above_valence_band_eV": 0.71, "below_conduction_band_eV": 1.4}, {"charges": "0/-1", "above_valence_band_eV": 1.04, "below_conduction_band_eV": 1.06}]}, "structure": {"cell": {"a": 12.218, "b": 7.332, "c": 12.309}, "sites": [["Rb", "8e", 0.2123, 0, 0], ["Mg", "4c", 0, 0.0061, 0.25], ["Mg", "8f", 0, 0.3588, 0.6093], ["Mg", "8g", 0.1441, 0.3741, 0.25], ["As", "8f", 0, 0.2726, 0.0964], ["As", "8g", 0.1567, 0.7452, 0.25]], "relaxed_in": "r²SCAN+rVV10", "starting_structure": "a guess, made by putting other elements into another crystal's structure, and relaxing or resizing it with learned potentials"}, "ground_state": {"method": "r²SCAN+rVV10", "program": "our DFT code", "energy_above_hull_meV_per_atom": 0, "magnetic_order": "none"}, "notes_on_the_results": {"notes": ["VASP then ran HSE06 on four of the defect's structures and on the perfect cell, with the atoms held. Those are the states that were stable in r²SCAN or might become so, and the hybrid hasn't tested any other charge. The valence-band top is the perfect cell's highest level, moved by r²SCAN's step from its k-point to the true top, and the gap of 2.1 eV is HSE06's by our DFT code.", "As the Fermi level rises through the gap, the defect's charge goes from +1 to 0, then −1. (+1/0) lies 0.71 eV above the valence-band top and 1.40 eV below the conduction-band bottom. (0/−1) lies 1.04 eV above the valence-band top and 1.06 eV below the conduction-band bottom.", "Counting from the valence-band top, the study from r²SCAN+rVV10's energies, in the same gap, has (+1/0) unsettled at 0.44 eV; (0/−1) at 1.24 eV. That study's energy at a charge of 0 isn't plain r²SCAN's, whose self-interaction tends to spread a carrier. The trapped hole's energy is taken from its orbital, as calculated in the same structure without that carrier.", "At a charge of −1, it has 1 As at 2.42 Å and 4 Mg at 2.50 to 2.77 Å, and one As atom has moved 1.2 Å away from it. At a charge of 0, with one unpaired electron and 69% of the atoms' spin on two As, it has 1 As at 2.34 Å and 2 Mg at 2.54 to 2.72 Å, and one As atom has moved 1.2 Å away from it. At a charge of +1, it has 3 As at 2.56 to 3.10 Å, 3 Mg at 2.60 to 2.82 Å and 1 Rb at 3.09 Å.", "With self-interaction taken out, the study in r²SCAN traps a hole 1.24 eV from the valence-band top, at a charge of 0. Methods can differ by half an eV or more on such a carrier, even on one structure."]}, "run_times": {"this_property": ["Our DFT code, r²SCAN single point (22 atoms, 16 k-points): 16 s on 4 vCPUs (Intel Xeon).", "Our DFT code, r²SCAN single point (22 atoms, 81 k-points): 9 s on 16 vCPUs (AMD EPYC).", "Our DFT code, r²SCAN single point with band energies, 2 runs (22 atoms, 16 k-points): 6 s (bands at 17 k-points) and 18 s (bands at 43 k-points) on 16 vCPUs.", "Our DFT code, r²SCAN single point with band energies, 2 runs (22 atoms): 28 s (16 k-points, bands at 8 k-points) and 37 s (32 k-points, bands at 4 k-points) on 4 vCPUs (Intel Xeon).", "Our DFT code, HSE06 single point with band energies (22 atoms, 24 k-points, bands at 1 k-point): 1.9 min on 32 vCPUs (Intel Xeon).", "Our DFT code, r²SCAN DFPT Γ-point phonons, permittivity and Born charges with their ground state (22 atoms, 32 k-points, further k-points of its own for the field's response): 2.5 min on 16 vCPUs (AMD EPYC).", "pydefect, finite-size charge corrections, 35 runs: 2 to 3 s each on 4 vCPUs, summing to 78 s.", "Its runs, timed or not, include those on the perfect crystal, and the semilocal search for the defect's structures."]}}